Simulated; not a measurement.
{"material": "amorphous SiO₂/largely crystalline HfO₂ with an oxide layer of Pb", "family": "dipole layers between amorphous silica and largely crystalline hafnia", "design": {"dopant": "Pb", "codopant": null, "share": 50}, "added_cations_1e14_per_cm2": {"Pb": 7.26}, "method": "Learned potentials made this structure. NEP89 quenched the two films, and PET-MAD relaxed them, and then, with every mass set to 25 u, melted the middle of the stack at 5000 K, held it at 3200 K for 4.5 ps, cooled it to 1400 K in 9 ps and then to 100 K, and relaxed it. r²SCAN at 500 eV (PAW, Γ point, dipole correction) then relaxed it for up to 12 steps, towards 0.12 eV/Å. Atoms tagged 0 stayed where the potentials put them, and those tagged 2 moved as one body. The undoped stacks' and crystalline oxides' values were calculated beforehand in the DFT code, with the same PAW files. A threshold shift is the vacuum step of a blank, which is the same stack with a layer of HfO₂, less this stack's.", "check_against_measurements": "This method missed its check: for six elements, differences between mean shifts were 0.32 V off, where 0.25 was allowed and predicting no change gives 0.44. That supports a large change's direction, and not its size. The other quantities are unchecked. No measured shift was compared for Pb.", "limits": "There is no silicon channel, gate metal or fixed charge, and the layer was put at the interface by hand. The potentials have no explicit long-range electrostatics. PET-MAD's energies favour large dipoles more than r²SCAN's do, so it probably exaggerates differences between layers. The slab's free faces can set its gap. The melt's height is fixed by an assumed volume for each oxide, which the added thickness mostly repeats.", "note": "This is one small glass. Its step scatters from glass to glass by 0.6 to 1.2 V, depending on the layer, so only the mean of many is a prediction. A state's shares are as the DFT code divides it among the atoms, and another division would give other shares.", "zero_of_the_shifts": "The blank only adds HfO₂ to HfO₂, which should shift nothing, yet its vacuum step lies 0.26 ± 0.05 V from that of the stack with no layer, for an unknown cause. So the zero of these shifts is unsure by about that much, and those from the blank were mostly more negative than the measured ones.", "threshold_shift_of_all_cells_V": {"mean": -0.876, "standard_error": 0.071, "cells": 128, "mean_from_the_stack_with_no_layer": -0.611}, "r2SCAN": {"vacuum_step_hafnia_less_silica_eV": 0.038, "slab_gap_eV": 3.576, "highest_filled_state_shares": {"O": 0.72, "Si": 0.0, "Hf": 0.05, "Pb": 0.23}, "lowest_empty_state_shares": {"O": 0.39, "Si": 0.02, "Hf": 0.04, "Pb": 0.55}, "threshold_shift_V": -1.333, "largest_force_left_eV_per_angstrom": 0.074, "dopants": {"Pb": {"effective_coordination_number": 3.16, "oxygen_bond_angstrom": 2.336, "share_of_its_oxygens_on_Si": 0.33, "share_of_its_oxygens_on_Hf": 0.67}}, "Si_O_Si_bridges": 44, "oxygens_on_one_Si": 8, "O_O_bonds": 0}, "structure_from_the_learned_potentials": {"cell_angstrom": [10.5, 10.5, 30.0], "elements": "O O Si O O O O Si O O O Si O O O Si O Si Si O O O O O O O Si O Si Si O O O Si O O Si O Si O Si O O O O Si O O Si O Si O O O O Si O O Si O O Si Si O O Si Si O Si Si O O O O Hf O O O O O O O O O Hf Hf O Hf Hf O O Hf O Hf O O O Hf O Hf Hf O O O O O O Hf Hf O O O Hf Hf O O Hf O Hf O O Hf O O O Hf O O O O Hf Hf O Hf O O O Hf O O O O Hf Hf O Pb Pb O Pb O O O Pb O Pb O Pb O Pb Pb", "tags": "1000100110000110010010110010011010101111100110011111001110000100111100112212111222122212111221121121212122212211121212112222122111122211211121211111111111111111", "positions_angstrom": [[6.43, 9.115, 10.089], [10.329, 9.98, 5.657], [3.38, 1.358, 6.36], [6.757, 5.049, 8.554], [0.739, 9.534, 10.202], [6.169, 8.656, 5.856], [4.841, 9.188, 8.039], [1.002, 10.048, 11.744], [5.801, 4.355, 13.169], [3.032, 5.545, 5.432], [8.821, 7.913, 5.733], [7.364, 7.682, 6.4], [7.902, 3.769, 6.585], [8.426, 7.474, 10.447], [2.869, 2.29, 10.409], [0.332, 0.782, 6.475], [10.494, 8.426, 7.765], [4.084, 2.081, 9.368], [10.331, 9.633, 8.854], [9.469, 2.91, 8.581], [8.959, 4.948, 10.145], [4.723, 3.605, 9.181], [5.693, 5.593, 10.856], [4.992, 0.795, 9.839], [10.488, 4.592, 6.877], [1.016, 7.548, 5.466], [10.036, 3.786, 9.836], [3.54, 8.05, 6.094], [9.413, 3.357, 7.02], [6.271, 5.744, 12.436], [1.739, 2.556, 12.807], [0.295, 0.471, 8.079], [10.27, 2.946, 11.146], [10.304, 8.426, 6.135], [5.804, 7.097, 13.082], [1.853, 0.997, 6.039], [1.045, 7.136, 12.824], [6.374, 9.876, 13.274], [2.889, 1.81, 11.959], [4.385, 2.167, 12.503], [0.113, 2.277, 12.597], [9.912, 2.078, 6.153], [6.963, 6.157, 6.096], [6.488, 3.154, 11.003], [0.892, 4.594, 9.355], [3.625, 4.202, 6.198], [1.872, 6.428, 7.597], [3.874, 8.881, 10.472], [7.748, 8.517, 9.423], [7.914, 5.784, 12.367], [6.021, 4.316, 9.864], [10.441, 0.668, 12.247], [3.558, 1.579, 7.967], [3.666, 2.724, 5.508], [2.487, 0.224, 11.971], [4.972, 9.657, 9.614], [2.567, 6.866, 12.319], [4.324, 0.111, 5.893], [2.386, 6.914, 6.113], [5.187, 4.408, 6.565], [7.48, 7.823, 8.0], [8.988, 6.159, 11.202], [4.714, 9.126, 6.438], [2.556, 3.998, 7.421], [0.716, 6.704, 14.296], [6.785, 0.46, 14.393], [5.874, 2.845, 12.534], [0.816, 8.77, 12.695], [6.7, 4.818, 6.942], [1.29, 4.928, 7.833], [6.672, 1.961, 13.66], [8.78, 9.749, 9.258], [6.362, 5.766, 24.504], [1.112, 8.52, 22.743], [7.574, 9.442, 16.63], [1.104, 5.792, 22.552], [5.986, 0.121, 15.792], [4.485, 10.063, 18.79], [7.482, 9.972, 18.634], [4.616, 8.522, 22.732], [4.614, 0.547, 22.547], [6.362, 0.516, 24.499], [1.311, 7.213, 19.004], [2.859, 5.768, 24.498], [9.864, 9.64, 23.041], [8.11, 1.803, 24.136], [2.929, 5.018, 20.745], [8.111, 7.052, 24.134], [4.353, 0.715, 20.475], [3.157, 2.208, 20.041], [1.187, 4.35, 18.795], [4.612, 1.805, 24.13], [4.61, 3.271, 22.741], [5.836, 8.651, 19.265], [6.541, 4.54, 20.912], [9.862, 8.205, 24.568], [3.737, 7.688, 15.741], [7.898, 0.561, 20.33], [6.36, 8.207, 24.556], [4.867, 5.694, 20.399], [4.612, 7.057, 24.125], [7.847, 7.861, 15.397], [6.36, 2.957, 24.565], [8.606, 2.193, 19.502], [1.108, 3.268, 22.741], [9.859, 5.763, 24.504], [8.118, 8.517, 22.743], [10.397, 8.617, 19.102], [9.857, 4.387, 23.034], [9.858, 2.955, 24.561], [3.332, 4.994, 16.934], [9.802, 4.631, 20.926], [7.963, 6.308, 16.784], [2.858, 4.388, 23.034], [9.651, 9.918, 20.661], [2.865, 8.207, 24.555], [3.032, 3.631, 18.56], [9.865, 0.515, 24.513], [8.222, 5.964, 20.516], [4.4, 7.096, 18.984], [2.859, 2.956, 24.561], [2.865, 9.64, 23.03], [8.117, 0.541, 22.556], [4.613, 5.792, 22.548], [1.014, 10.162, 18.464], [1.11, 1.804, 24.133], [2.866, 0.516, 24.498], [9.774, 7.161, 20.452], [4.979, 4.299, 18.916], [6.234, 9.837, 20.926], [6.98, 3.312, 19.036], [6.362, 4.388, 23.035], [8.108, 3.264, 22.741], [1.109, 7.054, 24.132], [6.18, 5.542, 16.24], [3.276, 2.183, 17.25], [8.109, 5.791, 22.552], [0.976, 5.686, 20.272], [7.878, 5.282, 18.639], [2.862, 10.007, 21.0], [1.107, 0.545, 22.552], [6.142, 1.782, 20.078], [6.368, 9.64, 23.03], [4.611, 6.537, 16.978], [6.314, 7.962, 17.42], [2.908, 10.401, 17.154], [4.169, 8.551, 13.656], [9.341, 5.122, 16.107], [8.136, 8.488, 13.295], [6.487, 7.117, 20.474], [10.462, 6.448, 11.763], [9.119, 8.051, 17.638], [3.306, 6.8, 10.266], [6.953, 2.856, 17.127], [1.079, 6.156, 16.393], [9.765, 2.817, 13.801], [9.328, 2.855, 16.0], [8.291, 0.112, 15.003], [5.094, 3.238, 15.924], [0.92, 1.23, 20.274]]}, "structure_after_r2SCAN": {"cell_angstrom": [10.5, 10.5, 30.0], "elements": "O O Si O O O O Si O O O Si O O O Si O Si Si O O O O O O O Si O Si Si O O O Si O O Si O Si O Si O O O O Si O O Si O Si O O O O Si O O Si O O Si Si O O Si Si O Si Si O O O O Hf O O O O O O O O O Hf Hf O Hf Hf O O Hf O Hf O O O Hf O Hf Hf O O O O O O Hf Hf O O O Hf Hf O O Hf O Hf O O Hf O O O Hf O O O O Hf Hf O Hf O O O Hf O O O O Hf Hf O Pb Pb O Pb O O O Pb O Pb O Pb O Pb Pb", "tags": "1000100110000110010010110010011010101111100110011111001110000100111100112212111222122212111221121121212122212211121212112222122111122211211121211111111111111111", "positions_angstrom": [[6.429, 9.15, 10.077], [10.329, 9.98, 5.657], [3.38, 1.358, 6.36], [6.757, 5.049, 8.554], [0.696, 9.55, 10.229], [6.169, 8.656, 5.856], [4.841, 9.188, 8.039], [0.964, 10.068, 11.778], [5.58, 4.621, 13.067], [3.032, 5.545, 5.432], [8.821, 7.913, 5.733], [7.364, 7.682, 6.4], [7.902, 3.769, 6.585], [8.422, 7.493, 10.401], [2.823, 2.306, 10.368], [0.332, 0.782, 6.475], [10.494, 8.426, 7.765], [4.072, 2.096, 9.368], [10.331, 9.633, 8.854], [9.469, 2.91, 8.581], [8.939, 4.95, 10.171], [4.723, 3.605, 9.181], [5.635, 5.733, 10.745], [5.003, 0.83, 9.829], [10.488, 4.592, 6.877], [1.016, 7.548, 5.466], [10.017, 3.797, 9.838], [3.54, 8.05, 6.094], [9.413, 3.357, 7.02], [6.182, 5.953, 12.33], [1.674, 2.608, 12.793], [0.295, 0.471, 8.079], [10.256, 2.9, 11.104], [10.304, 8.426, 6.135], [5.763, 7.369, 12.869], [1.853, 0.997, 6.039], [1.058, 7.116, 12.76], [6.161, 10.27, 13.113], [2.823, 1.885, 11.936], [4.306, 2.318, 12.463], [0.049, 2.31, 12.601], [9.912, 2.078, 6.153], [6.963, 6.157, 6.096], [6.454, 3.306, 11.024], [0.873, 4.608, 9.35], [3.625, 4.202, 6.198], [1.872, 6.428, 7.597], [3.853, 8.945, 10.454], [7.742, 8.545, 9.407], [7.822, 5.87, 12.326], [5.981, 4.39, 9.851], [10.406, 0.678, 12.306], [3.558, 1.579, 7.967], [3.666, 2.724, 5.508], [2.444, 0.287, 11.968], [4.971, 9.694, 9.606], [2.556, 6.893, 12.175], [4.324, 0.111, 5.893], [2.386, 6.914, 6.113], [5.187, 4.408, 6.565], [7.48, 7.823, 8.0], [8.949, 6.193, 11.199], [4.714, 9.126, 6.438], [2.556, 3.998, 7.421], [0.834, 6.528, 14.19], [6.554, 0.788, 14.308], [5.749, 3.088, 12.516], [0.851, 8.77, 12.717], [6.7, 4.818, 6.942], [1.29, 4.928, 7.833], [6.578, 2.322, 13.674], [8.769, 9.774, 9.209], [5.762, 6.488, 24.304], [0.512, 9.242, 22.544], [7.266, 9.813, 16.531], [0.503, 6.514, 22.352], [5.672, 0.498, 15.636], [3.949, 10.73, 18.57], [7.007, 10.52, 18.474], [4.016, 9.244, 22.532], [4.014, 1.269, 22.347], [5.762, 1.238, 24.3], [0.839, 7.934, 18.958], [2.259, 6.489, 24.298], [9.264, 10.362, 22.841], [7.51, 2.525, 23.937], [2.343, 5.689, 20.545], [7.511, 7.774, 23.934], [3.801, 1.371, 20.268], [2.65, 2.907, 19.85], [0.611, 5.062, 18.582], [4.012, 2.527, 23.931], [4.01, 3.992, 22.542], [5.299, 9.305, 19.041], [5.939, 5.231, 20.705], [9.262, 8.927, 24.369], [3.393, 8.304, 15.594], [7.343, 1.201, 20.139], [5.76, 8.929, 24.356], [4.277, 6.397, 20.208], [4.011, 7.779, 23.926], [7.436, 8.232, 15.218], [5.759, 3.679, 24.365], [8.043, 2.825, 19.297], [0.507, 3.99, 22.541], [9.259, 6.485, 24.304], [7.518, 9.239, 22.544], [9.915, 9.298, 18.951], [9.257, 5.109, 22.834], [9.258, 3.677, 24.362], [2.688, 5.684, 16.753], [9.198, 5.324, 20.729], [7.412, 6.681, 16.554], [2.258, 5.11, 22.834], [9.12, 10.618, 20.484], [2.265, 8.928, 24.355], [2.464, 4.313, 18.388], [9.265, 1.236, 24.313], [7.639, 6.657, 20.325], [3.834, 7.793, 18.785], [2.259, 3.678, 24.361], [2.265, 10.361, 22.83], [7.517, 1.263, 22.356], [4.013, 6.514, 22.348], [0.491, 10.841, 18.229], [0.51, 2.525, 23.933], [2.266, 1.237, 24.298], [9.176, 7.853, 20.243], [4.398, 5.054, 18.672], [5.641, 10.507, 20.71], [6.422, 3.95, 18.881], [5.762, 5.11, 22.836], [7.508, 3.985, 22.541], [0.508, 7.776, 23.933], [5.618, 6.011, 16.012], [2.724, 2.847, 17.093], [7.509, 6.513, 22.352], [0.393, 6.361, 20.106], [7.344, 5.884, 18.465], [2.235, 10.741, 20.773], [0.507, 1.267, 22.352], [5.584, 2.451, 19.923], [5.768, 10.362, 22.83], [4.124, 7.093, 16.844], [5.918, 8.404, 17.296], [2.369, 11.062, 16.932], [4.042, 8.85, 13.462], [8.764, 5.483, 15.852], [7.85, 8.802, 13.14], [5.9, 7.799, 20.29], [10.424, 6.492, 11.724], [8.756, 8.639, 17.437], [3.302, 6.86, 10.166], [6.331, 3.433, 17.0], [0.595, 6.722, 16.342], [9.685, 2.914, 13.753], [8.825, 3.254, 15.831], [8.04, 0.406, 14.912], [4.561, 3.751, 15.731], [0.411, 1.894, 20.077]]}, "run_times": ["melt and quench of 2 cells with the learned potential PET-MAD, 64 runs (160 atoms): 1,930 to 5,071 s each on 4 vCPUs (AMD EPYC, Intel Xeon).", "r²SCAN relaxation, 128 runs (160 atoms): 90 to 915 s each on 16 vCPUs (AMD EPYC, Intel Xeon).", "HSE06 single point, 4 runs (160 atoms): 415 to 471 s each on 16 vCPUs (AMD EPYC)."]}